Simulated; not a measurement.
{"formula": "CoSeO3·H2O", "space_group": "P2_1/c", "property": "orbital make-up of the electronic states", "method": {"name": "r²SCAN+U+rVV10 (U = 2.3 eV on Co), with Löwdin's projections of the states", "program": "our DFT code", "known_error": "In our tests on eleven compounds of Cr to Ni, VASP's U, which acts on other orbitals than our DFT code's, gave the d states 1 to 9 points more of the valence edge, in one made the lowest empty state another band's, and moved the d states' centre up by up to 0.4 eV and the anion's p down by up to 0.6 in the five where those were compared, while another choice of orbitals often changes a share by 10 to 60% of itself."}, "notes": ["Our DFT code projects the states on free atoms' orbitals, made orthogonal by Löwdin's method, and our own script averages over energy, so counts and shares are approximate.", "A shell's centre is the mean energy of the middle 80% of its filled states, over all its element's atoms, and its marks are the means around their 10% and 90% points. Its count includes its share of the bonds, so a formally empty shell has one too.", "What a shell has below the lowest energy that is counted, as in the 2s bands of N, O and F, is left out, so its count can be short.", "Energies are from the valence-band top, and states are counted down to −12 eV. A shell may have gaps between its marks, so its centre is a mean and needn't be a level. Weight in a distant band can pull a mark far out, and the centre too.", "The U lowers the filled states of the shell that it acts on and raises the empty ones, so these figures depend on its size.", "The shares of the highest filled and the lowest empty state are means over any states that are degenerate with them. Those within 0.3 eV can differ, since a flatter band nearby can outweigh that state.", "The rest of the states lies in shells that aren't named, such as most elements' outer s, or in no orbital, as between the atoms. Most metals' empty p shells aren't projected on, so their neighbours' counts and shares take in part of that weight.", "These states are calculated without spin–orbit coupling, which would split Se 4p.", "The remaining notes are on the crystal's structure and ground state.", "In our tests on oxides, the gap in r²SCAN with a U missed measured ones by 0.5 eV on average, and was about as often too wide as too narrow.", "r²SCAN+U+rVV10 can choose the wrong magnetic order, or give one to a crystal that really has none."], "caution": "The crystal's structure or ground state is in some doubt; see the notes after the results.", "values": {"filled_shells": {"Co 3d": {"electrons_per_atom": 7.2, "centre_eV": -2.39, "lower_mark_eV": -5.2, "upper_mark_eV": -0.3}, "H 1s": {"electrons_per_atom": 0.4, "centre_eV": -7.8, "lower_mark_eV": -8.4, "upper_mark_eV": -4.7}, "Se 4p": {"electrons_per_atom": 2.1, "centre_eV": -5.26, "lower_mark_eV": -7.1, "upper_mark_eV": -1.6}, "O 2p": {"electrons_per_atom": 5.0, "centre_eV": -3.73, "lower_mark_eV": -7.4, "upper_mark_eV": -1.2}}, "shares_within_0.3_eV_of_the_valence_band_top_percent": {"Co 3d": 64, "O 2p": 31, "Se 4p": 2, "the rest": 3}, "shares_within_0.3_eV_of_the_conduction_band_bottom_percent": {"Co 3d": 88, "Se 4p": 5, "O 2p": 4, "the rest": 3}, "shares_of_the_highest_filled_state_percent": {"Co 3d": 63, "O 2p": 34, "Se 4p": 2, "the rest": 1}, "shares_of_the_lowest_empty_state_percent": {"Co 3d": 85, "Se 4p": 7, "O 2p": 4, "the rest": 4}}, "structure": {"cell": {"a": 4.77, "b": 12.782, "c": 7.307, "beta": 129.36}, "sites": [["Co", "4e", 0.2038, 0.2318, 0.3835], ["H", "4e", 0.2611, 0.6104, 0.9577], ["H", "4e", 0.4477, 0.6277, 0.2238], ["Se", "4e", 0.3801, 0.5979, 0.6141], ["O", "4e", 0.047, 0.6295, 0.6205], ["O", "4e", 0.2556, 0.1737, 0.6633], ["O", "4e", 0.2988, 0.674, 0.3864], ["O", "4e", 0.5026, 0.1113, 0.3845]], "relaxed_in": "r²SCAN+U+rVV10 (U = 2.3 eV on Co)", "starting_structure": "a calculated one from the Materials Project"}, "ground_state": {"method": "r²SCAN+U+rVV10", "program": "our DFT code", "energy_above_hull_meV_per_atom": 8, "magnetic_order": "antiferromagnetic"}, "notes_on_the_results": {"notes": ["The remaining notes are on the crystal's structure and ground state.", "The electrons with a U may settle in several states, and this is the lowest that a search found in this cell."]}, "run_times": {"this_property": ["Our DFT code, r²SCAN+U+rVV10 single point with density of states (32 atoms, 90 k-points, 600-point k-mesh for the density of states, spin-polarised): 5.2 min on 16 vCPUs (AMD EPYC)."]}}